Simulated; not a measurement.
{"formula": "BaPt5Si12", "space_group": "C2/m", "property": "electric field gradients and quadrupole couplings", "method": {"name": "r²SCAN", "program": "dft", "known_error": "These runs use's own PAW data, which differ from the ground state's."}, "notes": ["The gradients are for atoms at rest. Vzz is the tensor's principal value of largest size. A coupling is the size of eQVzz/h, for the isotope's tabulated quadrupole moment Q (Stone, IAEA, INDC(NDS)-0833, 2021). A site's number counts its element's sites in the structure's order.", "Spin–orbit coupling is left out, which can move the gradients at and beside Pt. In our tests it moved some heavy elements' by next to nothing, and Bi's in Bi₂Se₃ by over half."], "caution": "Some of these results are doubtful; see the notes after them.", "structure": {"cell": {"a": 6.139, "b": 32.56, "c": 6.123, "beta": 90.14}, "sites": [["Ba", "4g", 0, 0.1249, 0], ["Pt", "2a", 0, 0, 0], ["Pt", "2d", 0, 0.5, 0.5], ["Pt", "4g", 0, 0.296, 0], ["Pt", "4g", 0, 0.4241, 0], ["Pt", "4h", 0, 0.0755, 0.5], ["Pt", "4h", 0, 0.2027, 0.5], ["Si", "8j", 0.0016, 0.3613, 0.2186], ["Si", "8j", 0.1366, 0.2211, 0.866], ["Si", "8j", 0.1378, 0.283, 0.6305], ["Si", "8j", 0.2185, 0.1383, 0.5007], ["Si", "8j", 0.2478, 0.46, 0.2517], ["Si", "8j", 0.2482, 0.46, 0.7487]], "relaxed_in": "r²SCAN", "starting_structure": "a calculated one from the Materials Project"}, "values": {"sites": {"Ba": {"Vzz_1e21_V_per_m2": 5.37, "asymmetry": 0.06, "isotope": "137Ba", "quadrupole_coupling_size_MHz": 30.6, "highest_NQR_line_MHz": 15.3}, "Pt1": {"Vzz_1e21_V_per_m2": 9.55, "asymmetry": 0.18, "Vzz_axis": "along b"}, "Pt2": {"Vzz_1e21_V_per_m2": 3.14, "asymmetry": 0.26, "Vzz_axis": "along b"}, "Pt3": {"Vzz_1e21_V_per_m2": -14.6, "asymmetry": 0.31, "Vzz_axis": "at 17° to its shortest bond (to Si)"}, "Pt4": {"Vzz_1e21_V_per_m2": -8.72, "asymmetry": 0.27, "Vzz_axis": "along b"}, "Pt5": {"Vzz_1e21_V_per_m2": -8.02, "asymmetry": 0.17, "Vzz_axis": "along b"}, "Pt6": {"Vzz_1e21_V_per_m2": -11.3, "asymmetry": 0.89, "Vzz_axis": "at 26° to its shortest bond (to Si)"}, "Si1": {"Vzz_1e21_V_per_m2": 2.37, "asymmetry": 0.28}, "Si2": {"Vzz_1e21_V_per_m2": 4.01, "asymmetry": 0.38}, "Si3": {"Vzz_1e21_V_per_m2": 5.49, "asymmetry": 0.45}, "Si4": {"Vzz_1e21_V_per_m2": 1.92, "asymmetry": 0.44}, "Si5": {"Vzz_1e21_V_per_m2": 2.65, "asymmetry": 0.18}, "Si6": {"Vzz_1e21_V_per_m2": 2.5, "asymmetry": 0.18}}}, "ground_state": {"method": "r²SCAN", "program": "dft", "energy_above_hull_meV_per_atom": 9, "magnetic_order": "none"}, "notes_on_the_results": {"notes": ["At Pt2, a coarser mesh of k-points changes the gradient by 20%.", "At Pt4, a coarser mesh of k-points changes the gradient by 9%.", "At Pt5, a coarser mesh of k-points changes the gradient by 5%.", "By Löwdin's projections in the DFT code, Pt1's d orbitals hold 8.91 electrons, and dxy + dx²−y² − (dxz + dyz)/2 − dz² is −0.15, with z along the axis of Vzz; Pt3's d orbitals hold 8.85 electrons, and dxy + dx²−y² − (dxz + dyz)/2 − dz² is −0.03, with z along the axis of Vzz; Pt6's d orbitals hold 8.86 electrons, and dxy + dx²−y² − (dxz + dyz)/2 − dz² is +0.05, with z along the axis of Vzz. These counts move charge from anions to cations, so they compare only between sites with like neighbours, and to about 0.03 electron. A positive imbalance makes Vzz more positive, but uneven p orbitals, which aren't counted, often outweigh it.", "The gradient at Pt1, Pt2, Pt3, Pt4, Pt5 and Pt6 is what is left of large parts that cancel.", "At Ba, Si1, Si2, Si3, Si4, Si5 and Si6, a coarser mesh of k-points may change the gradient by up to a quarter, or by 0.04 × 10²¹ V/m² where it is small.", "We haven't compared a gradient at Pt1, Pt2, Pt3, Pt4, Pt5 and Pt6 with measurement, so the known error doesn't cover it.", "Where the asymmetry is near 1, Vzz's sign and axis say little."]}, "run_times": {"this_property": ["r²SCAN single point with electric field gradients (36 atoms, 196 k-points): 48 s on 16 vCPUs (Intel Xeon).", "r²SCAN single point with electric field gradients on a coarser k-mesh as a check (36 atoms, 96 k-points): 85 s on 4 vCPUs (Intel Xeon).", "r²SCAN single point (36 atoms, 144 k-points): 1.7 min on 16 vCPUs (Intel Xeon).", "Together these used 45 vCPU-minutes."]}}